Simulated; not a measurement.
{"formula": "PdAl3", "space_group": "P2_1/m", "property": "electric field gradients and quadrupole couplings", "method": {"name": "r²SCAN", "program": "our DFT code", "known_error": "In our tests on 74 crystals, 83 quadrupole couplings of various elements lay typically 10% from the measured ones, and within 25% four times in five, though small ones can be far off."}, "notes": ["The gradients are for atoms at rest. Vzz is the tensor's principal value of largest size. A coupling is the size of eQVzz/h, for the isotope's tabulated quadrupole moment Q (Stone, IAEA, INDC(NDS)-0833, 2021). A site's number counts its element's sites in the structure's order.", "The gradient at Pd is what is left of large parts that cancel. In our repeats of gradients over 0.3 × 10²¹ V/m² that passed our other checks, our DFT code's and VASP's sizes differed by over a quarter at 3 of 36 sites of Pd and 12 of 55 of Pt."], "caution": "Some of these results are doubtful; see the notes after them.", "values": {"sites": {"Pd": {"Vzz_1e21_V_per_m2": -4.85, "asymmetry": 0.61, "isotope": "105Pd", "quadrupole_coupling_size_MHz": 77.5, "highest_NQR_line_MHz": 21.9}, "Al1": {"Vzz_1e21_V_per_m2": -2.31, "asymmetry": 0.39, "Vzz_axis": "towards a neighbouring Pd", "isotope": "27Al", "quadrupole_coupling_size_MHz": 8.19, "highest_NQR_line_MHz": 2.39}, "Al2": {"Vzz_1e21_V_per_m2": 1.66, "asymmetry": 0.54, "Vzz_axis": "along a", "isotope": "27Al", "quadrupole_coupling_size_MHz": 5.88, "highest_NQR_line_MHz": 1.68}}}, "structure": {"cell": {"a": 3.192, "b": 8.291, "c": 4.956, "beta": 107.72}, "sites": [["Pd", "2e", 0.2339, 0.25, 0.4764], ["Al", "2e", 0.9501, 0.25, 0.9174], ["Al", "4f", 0.3627, 0.5345, 0.7319]], "relaxed_in": "r²SCAN", "starting_structure": "a calculated one from the Alexandria database"}, "ground_state": {"method": "r²SCAN", "program": "our DFT code", "energy_above_hull_meV_per_atom": 46, "magnetic_order": "none"}, "notes_on_the_results": {"notes": ["By Löwdin's projections, Al1's p orbital along the axis of Vzz holds 0.77 electrons, and the two across it 0.61 each on average; Al2's p orbital along the axis of Vzz holds 0.67 electrons, and the two across it 0.77 each on average. These counts move charge from anions to cations, so they compare only between sites with like neighbours, and to about 0.03 electron. In our tests an imbalance of under 0.2 electron followed the gradient poorly.", "At Pd, a coarser mesh of k-points may change the gradient by up to a quarter, or by 0.04 × 10²¹ V/m² where it is small.", "The remaining notes are on the crystal's structure and ground state.", "Another structure of this formula, one built by analogy with a form of NiAl₃, in space group Pnma, lies 20 meV per atom below the crystal."]}, "run_times": {"this_property": ["Our DFT code, r²SCAN single point with electric field gradients, 2 runs (8 atoms): 11 s (1,470 k-points) and 17 s (3,080 k-points) on 16 vCPUs (AMD EPYC).", "Our DFT code, r²SCAN single point (8 atoms, 750 k-points): 9 s on 16 vCPUs (AMD EPYC).", "Together these used 9.9 vCPU-minutes."]}}